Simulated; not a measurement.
{"material": "Ge/MgS on MgS(110)", "family": "junctions between semiconductors of different families", "design": {"substrate": "MgS", "face": "110", "first": "Ge", "second": "MgS"}, "junction": "Ge/MgS on MgS(110)", "substrate": "MgS", "face": "110", "method": "VASP. Each layer is strained to the substrate's lattice and relaxed in r²SCAN+rVV10. Its band edges are HSE06's, plus the shift that spin–orbit coupling gives the valence edge in r²SCAN. A superlattice of the two, relaxed in r²SCAN, lines them up. An alloy's conduction edge is the centre of its lowest unfolded valley.", "check_against_measurements": {"summary": "Against 14 measured junctions between families, the barrier for holes missed by 0.38 eV on average and by up to 0.75. Ten have germanium or its tin alloy as one side, six of them from one laboratory, and all ten steps came out too large in size. Only two join a III–V to a II–VI, and both came out about 0.2 eV too small. The other two, with silicon and copper chloride, came out 0.6 eV too small, and silicon-rich layers were left out of these rules after that was seen. Ten were measured on (001), where the offset depends on the interface's make-up, and all were calculated on (110). Barriers for electrons missed by 0.34 on average, their changes were no better than predicting none, and the gaps weren't scored.", "properties": {"barrier for holes": {"bar": "missed, with values 0.38 eV off on average against a bar of 0.34, though its error in a change is 0.17 where predicting no change has 0.49", "least_change_taken_as_resolved": "0.65 eV"}}, "failed": {"barrier for electrons": "an error in a change of 0.34 eV, against a bar of 0.17 and 0.33 for predicting no change"}}, "limits": "The atoms are at rest and the interfaces abrupt. Each layer is taken as coherent and uniform, whether or not it could be grown so. This method's gaps are mostly too small, by up to about 0.3 eV in cubic III–V compounds, 0.5 in cubic II–VI ones and 0.9 in ZnO, so it can close a narrow gap that is really open. Real interfaces between families mix and dope each other, which is left out.", "definition": "A barrier is the step in energy that a carrier meets in passing from the first layer into the second, as the mean of the superlattice's two interfaces. For electrons it is the second layer's conduction edge less the first's, and for holes the first layer's valence edge less the second's.", "barriers_eV": {"HSE06": {"electrons": 0.503, "holes": 3.251}, "HSE06 with spin–orbit coupling": {"electrons": 0.503, "holes": 3.323}}, "alignment_as_calculated": "of type I, with both carriers in the first layer, though its smaller barrier is near enough to zero for the method's error to change the type", "first_layer": {"material": "Ge", "cell": "four atoms", "unstrained_a_by_Vegards_law_A": 5.65, "mean_strain_in_plane_percent": -0.05, "strain_along_growth_axis_percent": 0.03, "mean_tensile_stress_in_plane_GPa": -0.1, "mean_bond_lengths_A": {"Ge–Ge": 2.446}, "band_gap_eV": {"HSE06": 0.808, "HSE06 with spin–orbit coupling": 0.713}, "HSE06_valleys_above_conduction_edge_eV": {"L": [0.01, 0.01, 0.0, 0.0], "Γ": [0.09], "Δ": [0.24, 0.24, 0.23], "X": [0.44, 0.44, 0.43]}, "r2SCAN_splitting_of_top_two_valence_bands_eV": 0.003, "structure_before_relaxing": {"cell_A": [[3.993, 0.0, 0.0], [0.0, 5.647, 0.0], [0.0, 0.0, 3.996]], "symbols": ["Ge", "Ge", "Ge", "Ge"], "positions_A": [[0.0, 0.0, 0.999], [0.0, 1.412, 2.997], [1.997, 2.824, 2.997], [1.997, 4.235, 0.999]]}, "structure_after_relaxing": {"cell_A": [[3.993, 0.0, 0.0], [0.0, 5.647, 0.0], [0.0, 0.0, 3.996]], "symbols": ["Ge", "Ge", "Ge", "Ge"], "positions_A": [[0.0, 0.0, 0.999], [0.0, 1.412, 2.997], [1.997, 2.824, 2.997], [1.997, 4.235, 0.999]]}}, "second_layer": {"material": "MgS", "cell": "four atoms", "unstrained_a_by_Vegards_law_A": 5.647, "mean_strain_in_plane_percent": 0.0, "strain_along_growth_axis_percent": -0.09, "mean_tensile_stress_in_plane_GPa": -0.1, "mean_bond_lengths_A": {"Mg–S": 2.444}, "band_gap_eV": {"HSE06": 4.562, "HSE06 with spin–orbit coupling": 4.539}, "HSE06_valleys_above_conduction_edge_eV": {"Γ": [0.0], "X": [0.28, 0.28, 0.28], "Δ": [0.49, 0.49, 0.49], "L": [1.71, 1.71, 1.71, 1.71]}, "r2SCAN_splitting_of_top_two_valence_bands_eV": 0.004, "structure_before_relaxing": {"cell_A": [[3.993, 0.0, 0.0], [0.0, 5.647, 0.0], [0.0, 0.0, 3.993]], "symbols": ["Mg", "S", "Mg", "S"], "positions_A": [[0.0, 0.0, 0.998], [0.0, 1.412, 2.995], [1.997, 2.824, 2.995], [1.997, 4.235, 0.998]]}, "structure_after_relaxing": {"cell_A": [[3.993, 0.0, 0.0], [0.0, 5.647, 0.0], [0.0, 0.0, 3.989]], "symbols": ["Mg", "S", "Mg", "S"], "positions_A": [[-0.0, -0.001, 0.997], [0.0, 1.412, 2.992], [1.997, 2.823, 2.992], [1.997, 4.236, 0.997]]}}, "superlattice_before_relaxing": {"cell_A": [[3.993, 0.0, 0.0], [0.0, 5.647, 0.0], [0.0, 0.0, 31.943]], "symbols": ["Ge", "Ge", "Ge", "Ge", "Ge", "Ge", "Ge", "Ge", "Ge", "Ge", "Ge", "Ge", "Ge", "Ge", "Ge", "Ge", "Mg", "S", "Mg", "S", "Mg", "S", "Mg", "S", "Mg", "S", "Mg", "S", "Mg", "S", "Mg", "S"], "positions_A": [[3.993, 0.0, 0.999], [3.993, 1.412, 2.997], [1.997, 2.824, 2.997], [1.997, 4.235, 0.999], [3.993, 0.0, 4.996], [3.993, 1.412, 6.994], [1.997, 2.824, 6.994], [1.997, 4.235, 4.996], [3.993, 0.0, 8.992], [3.993, 1.412, 10.99], [1.997, 2.824, 10.99], [1.997, 4.235, 8.992], [3.993, 0.0, 12.988], [3.993, 1.412, 14.987], [1.997, 2.824, 14.987], [1.997, 4.235, 12.988], [3.993, 5.646, 16.983], [3.993, 1.412, 18.978], [1.997, 2.823, 18.978], [1.997, 4.236, 16.983], [3.993, 5.646, 20.972], [3.993, 1.412, 22.967], [1.997, 2.823, 22.967], [1.997, 4.236, 20.972], [3.993, 5.646, 24.962], [3.993, 1.412, 26.957], [1.997, 2.823, 26.957], [1.997, 4.236, 24.962], [3.993, 5.646, 28.951], [3.993, 1.412, 30.946], [1.997, 2.823, 30.946], [1.997, 4.236, 28.951]]}, "superlattice_after_relaxing": {"cell_A": [[3.993, 0.0, 0.0], [0.0, 5.647, 0.0], [0.0, 0.0, 31.943]], "symbols": ["Ge", "Ge", "Ge", "Ge", "Ge", "Ge", "Ge", "Ge", "Ge", "Ge", "Ge", "Ge", "Ge", "Ge", "Ge", "Ge", "Mg", "S", "Mg", "S", "Mg", "S", "Mg", "S", "Mg", "S", "Mg", "S", "Mg", "S", "Mg", "S"], "positions_A": [[3.993, 0.091, 1.117], [3.993, 1.69, 2.982], [1.996, 3.102, 3.01], [1.996, 4.346, 0.914], [3.993, 0.247, 4.974], [3.993, 1.66, 6.976], [1.997, 3.072, 7.013], [1.997, 4.482, 5.019], [3.993, 0.248, 8.974], [3.993, 1.659, 10.968], [1.997, 3.071, 11.014], [1.997, 4.483, 9.011], [3.993, 0.278, 12.976], [3.993, 1.522, 15.072], [1.997, 2.914, 14.867], [1.997, 4.514, 13.004], [3.993, 5.478, 17.04], [3.993, 1.188, 19.064], [1.996, 2.574, 18.98], [1.997, 4.042, 16.994], [3.993, 5.409, 21.024], [3.993, 1.192, 22.994], [1.997, 2.596, 22.954], [1.997, 4.006, 20.962], [3.993, 5.42, 24.974], [3.993, 1.183, 26.966], [1.997, 2.586, 26.904], [1.997, 4.016, 24.934], [3.993, 5.397, 28.948], [3.993, 1.219, 30.934], [1.997, 2.655, 30.888], [1.997, 4.011, 28.864]]}, "run_times": ["r²SCAN+rVV10 relaxation of a strained layer in VASP, 2 runs (4 atoms): 59 to 81 s each on 16 vCPUs (AMD EPYC, Intel Xeon).", "r²SCAN and HSE06 levels of a strained layer in VASP, 2 runs (4 atoms): 54 to 213 s each on 16 vCPUs (AMD EPYC, Intel Xeon).", "r²SCAN levels of a strained layer, without and with spin–orbit coupling, in VASP, 2 runs (4 atoms): 45 to 56 s each on 16 vCPUs (AMD EPYC, Intel Xeon).", "r²SCAN relaxation of the superlattice in VASP (32 atoms): 1,519 s on 16 vCPUs (AMD EPYC)."]}